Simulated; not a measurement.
{"formula": "CaMnCuAs2", "space_group": "I-4m2", "property": "band gap", "method": {"name": "HSE06, without phonons or spin–orbit coupling", "program": "dft", "known_error": "In our tests HSE06 closed several narrow gaps, of up to 0.3 eV, and an optical one of 0.75 eV. A zero can also be false where the real crystal has a lower symmetry."}, "notes": ["The run keeps the crystal's symmetry, so it could miss a gap that needs orbitals or charges to order.", "The remaining notes are on the crystal's structure and ground state.", "r²SCAN can give a metal moments that are too large, or that the real one lacks, and can choose the wrong order."], "structure": {"cell": {"a": 3.969, "c": 12.193}, "sites": [["Ca", "2a", 0, 0, 0], ["Mn", "2c", 0, 0.5, 0.25], ["Cu", "2d", 0, 0.5, 0.75], ["As", "4e", 0, 0, 0.3723]], "relaxed_in": "r²SCAN", "starting_structure": "a guess, made by putting other elements into a known structure and scaling its cell"}, "values": {"band_gap_eV": 0.0}, "ground_state": {"method": "r²SCAN", "program": "dft", "energy_above_hull_meV_per_atom": 62, "band_gap_eV": 0.0, "magnetic_order": "ferromagnetic"}, "notes_on_the_results": {"notes": ["It isn't counted as a half-metal in HSE06: the minority spin has a gap of 0.69 eV, but the Fermi level lies at or beyond its lower edge."]}, "run_times": {"this_property": ["HSE06 single point with band energies (5 atoms, 147 k-points, bands at 9 k-points, spin-polarised): 31 s on 16 vCPUs (AMD EPYC).", "HSE06 single point (5 atoms, 147 k-points, spin-polarised): 20 s on 16 vCPUs (AMD EPYC).", "Together these used 14 vCPU-minutes."]}}